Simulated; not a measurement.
{"material": "Si₀.₉₆₈₇₅Ge₀.₀₃₁₂₅/Si₀.₄₀₆₂₅Ge₀.₅₉₃₇₅ on Si(001)", "family": "junctions of silicon, germanium and tin", "design": {"substrate": "Si", "face": "001", "first": "Si0.96875Ge0.03125", "second": "Si0.40625Ge0.59375"}, "junction": "Si₀.₉₆₈₇₅Ge₀.₀₃₁₂₅/Si₀.₄₀₆₂₅Ge₀.₅₉₃₇₅ on Si(001)", "substrate": "Si", "face": "001", "method": "VASP. Each layer is strained to the substrate's lattice and relaxed in r²SCAN+rVV10. Its band edges are HSE06's, plus the shift that spin–orbit coupling gives the valence edge in r²SCAN. A superlattice of the two, relaxed in r²SCAN, lines them up. An alloy's conduction edge is the centre of its lowest unfolded valley. Its valence edge comes from the centre of its cell's three top levels, split again by the standard three-band formula, with its parents' calculated splitting under this strain and the cell's own strength of spin–orbit coupling.", "check_against_measurements": {"summary": "Against 19 measured junctions on (001), the barrier for holes missed by 0.10 eV on average, which passed narrowly. Most were measured by only one laboratory each, 17 have pure silicon as one side, and only three differ in tin, by up to 10%. The four barriers for electrons all join silicon to alloys with at most 35% germanium, so those in germanium-rich or tin alloys are unchecked, as are junctions of germanium with its tin alloys, the (110) face and the gaps.", "properties": {"barrier for holes": {"bar": "met", "least_change_taken_as_resolved": "0.2 eV"}, "barrier for electrons": {"bar": "missed, with only four measured junctions against the six needed, though those were 0.05 eV off on average", "least_change_taken_as_resolved": "0.2 eV"}}}, "limits": "The atoms are at rest and the interfaces abrupt. Each layer is taken as coherent and uniform, whether or not it could be grown so. This method's gaps are mostly too small, by up to about 0.3 eV in cubic III–V compounds, 0.5 in cubic II–VI ones and 0.9 in ZnO, so it can close a narrow gap that is really open. Against the centre of the top levels in cells of 256 atoms, in r²SCAN without spin–orbit coupling, an alloy's valence edge was mostly within 0.04 eV, but up to 0.12 too low in alloys of very unlike anions, whose highest, partly localised level lay up to 0.18 above it. The small cell also mixes the valleys, so the conduction edge can lie 0.3 eV above the cell's lowest level, and is then uncertain by about 0.1.", "definition": "A barrier is the step in energy that a carrier meets in passing from the first layer into the second, as the mean of the superlattice's two interfaces. For electrons it is the second layer's conduction edge less the first's, and for holes the first layer's valence edge less the second's.", "barriers_eV": {"HSE06": {"electrons": 0.203, "holes": -0.538}, "HSE06 with spin–orbit coupling": {"electrons": 0.203, "holes": -0.587}}, "alignment_as_calculated": "of type II, with electrons in the first layer and holes in the second, whose edges lie 0.51 eV apart", "first_layer": {"material": "Si0.96875Ge0.03125", "cell": "one special quasirandom structure of 32 atoms", "unstrained_a_by_Vegards_law_A": 5.439, "mean_strain_in_plane_percent": -0.13, "strain_along_growth_axis_percent": 0.04, "mean_tensile_stress_in_plane_GPa": -0.2, "mean_bond_lengths_A": {"Si–Ge": 2.384, "Si–Si": 2.351}, "band_gap_eV": {"HSE06": 1.116, "HSE06 with spin–orbit coupling": 1.097}, "HSE06_valleys_above_conduction_edge_eV": {"Δ": [0.0, 0.0, 0.01], "X": [0.12, 0.12, 0.14], "L": [1.07, 1.07, 1.07, 1.07], "Γ": [2.16]}, "splitting_of_top_two_valence_bands_from_its_parents_under_this_strain_eV": 0.011, "small_cells_own_highest_level_above_the_valence_edge_eV": -0.001, "structure_before_relaxing": {"cell_A": [[7.682, 0.0, 0.0], [0.0, 7.682, 0.0], [0.0, 0.0, 10.891]], "symbols": ["Si", "Si", "Si", "Si", "Si", "Si", "Si", "Si", "Si", "Si", "Si", "Si", "Si", "Si", "Si", "Si", "Si", "Si", "Si", "Si", "Si", "Si", "Si", "Si", "Si", "Si", "Si", "Si", "Si", "Ge", "Si", "Si"], "positions_A": [[0.0, 0.0, 0.681], [1.92, 0.0, 2.042], [1.92, 1.92, 3.403], [0.0, 1.92, 4.765], [0.0, 0.0, 6.126], [1.92, 0.0, 7.488], [1.92, 1.92, 8.849], [0.0, 1.92, 10.21], [0.0, 3.841, 0.681], [1.92, 3.841, 2.042], [1.92, 5.762, 3.403], [0.0, 5.762, 4.765], [0.0, 3.841, 6.126], [1.92, 3.841, 7.488], [1.92, 5.762, 8.849], [0.0, 5.762, 10.21], [3.841, 0.0, 0.681], [5.762, 0.0, 2.042], [5.762, 1.92, 3.403], [3.841, 1.92, 4.765], [3.841, 0.0, 6.126], [5.762, 0.0, 7.488], [5.762, 1.92, 8.849], [3.841, 1.92, 10.21], [3.841, 3.841, 0.681], [5.762, 3.841, 2.042], [5.762, 5.762, 3.403], [3.841, 5.762, 4.765], [3.841, 3.841, 6.126], [5.762, 3.841, 7.488], [5.762, 5.762, 8.849], [3.841, 5.762, 10.21]]}, "structure_after_relaxing": {"cell_A": [[7.682, 0.0, 0.0], [0.0, 7.682, 0.0], [0.0, 0.0, 10.882]], "symbols": ["Si", "Si", "Si", "Si", "Si", "Si", "Si", "Si", "Si", "Si", "Si", "Si", "Si", "Si", "Si", "Si", "Si", "Si", "Si", "Si", "Si", "Si", "Si", "Si", "Si", "Si", "Si", "Si", "Si", "Ge", "Si", "Si"], "positions_A": [[0.003, 0.0, 0.685], [1.92, 0.0, 2.04], [1.92, 1.917, 3.396], [0.004, 1.917, 4.756], [0.001, -0.0, 6.122], [1.92, 0.0, 7.482], [1.92, 1.92, 8.841], [0.004, 1.917, 10.207], [-0.0, 3.841, 0.68], [1.92, 3.841, 2.04], [1.92, 5.765, 3.396], [0.004, 5.765, 4.756], [0.024, 3.841, 6.102], [1.92, 3.841, 7.481], [1.92, 5.762, 8.841], [0.004, 5.765, 10.207], [3.838, 0.0, 0.685], [5.762, 0.0, 2.041], [5.762, 1.921, 3.401], [3.837, 1.917, 4.756], [3.84, -0.0, 6.122], [5.762, -0.0, 7.483], [5.762, 1.897, 8.862], [3.837, 1.917, 10.207], [3.841, 3.841, 0.68], [5.762, 3.841, 2.04], [5.762, 5.761, 3.401], [3.837, 5.765, 4.756], [3.817, 3.841, 6.102], [5.762, 3.841, 7.482], [5.762, 5.785, 8.862], [3.837, 5.765, 10.207]]}}, "second_layer": {"material": "Si0.40625Ge0.59375", "cell": "one special quasirandom structure of 32 atoms", "unstrained_a_by_Vegards_law_A": 5.561, "mean_strain_in_plane_percent": -2.32, "strain_along_growth_axis_percent": 1.48, "mean_tensile_stress_in_plane_GPa": -3.8, "mean_bond_lengths_A": {"Ge–Ge": 2.416, "Si–Ge": 2.373, "Si–Si": 2.342}, "band_gap_eV": {"HSE06": 0.78, "HSE06 with spin–orbit coupling": 0.713}, "HSE06_valleys_above_conduction_edge_eV": {"Δ": [0.0, 0.0, 0.33], "X": [0.15, 0.14, 0.42], "L": [0.51, 0.53, 0.53, 0.53], "Γ": [1.61]}, "splitting_of_top_two_valence_bands_from_its_parents_under_this_strain_eV": 0.105, "small_cells_own_highest_level_above_the_valence_edge_eV": 0.003, "structure_before_relaxing": {"cell_A": [[7.682, 0.0, 0.0], [0.0, 7.682, 0.0], [0.0, 0.0, 11.37]], "symbols": ["Si", "Si", "Ge", "Ge", "Ge", "Si", "Si", "Ge", "Ge", "Ge", "Ge", "Ge", "Ge", "Si", "Ge", "Ge", "Si", "Ge", "Si", "Ge", "Ge", "Si", "Ge", "Si", "Si", "Ge", "Ge", "Si", "Ge", "Ge", "Si", "Si"], "positions_A": [[0.0, 0.0, 0.711], [1.92, 0.0, 2.132], [1.92, 1.92, 3.553], [0.0, 1.92, 4.974], [0.0, 0.0, 6.396], [1.92, 0.0, 7.817], [1.92, 1.92, 9.238], [0.0, 1.92, 10.659], [0.0, 3.841, 0.711], [1.92, 3.841, 2.132], [1.92, 5.762, 3.553], [0.0, 5.762, 4.974], [0.0, 3.841, 6.396], [1.92, 3.841, 7.817], [1.92, 5.762, 9.238], [0.0, 5.762, 10.659], [3.841, 0.0, 0.711], [5.762, 0.0, 2.132], [5.762, 1.92, 3.553], [3.841, 1.92, 4.974], [3.841, 0.0, 6.396], [5.762, 0.0, 7.817], [5.762, 1.92, 9.238], [3.841, 1.92, 10.659], [3.841, 3.841, 0.711], [5.762, 3.841, 2.132], [5.762, 5.762, 3.553], [3.841, 5.762, 4.974], [3.841, 3.841, 6.396], [5.762, 3.841, 7.817], [5.762, 5.762, 9.238], [3.841, 5.762, 10.659]]}, "structure_after_relaxing": {"cell_A": [[7.682, 0.0, 0.0], [0.0, 7.682, 0.0], [0.0, 0.0, 11.286]], "symbols": ["Si", "Si", "Ge", "Ge", "Ge", "Si", "Si", "Ge", "Ge", "Ge", "Ge", "Ge", "Ge", "Si", "Ge", "Ge", "Si", "Ge", "Si", "Ge", "Ge", "Si", "Ge", "Si", "Si", "Ge", "Ge", "Si", "Ge", "Ge", "Si", "Si"], "positions_A": [[0.024, -0.001, 0.719], [1.932, -0.008, 2.062], [1.927, 1.886, 3.486], [-0.023, 1.912, 4.922], [-0.003, 0.004, 6.411], [1.936, 0.024, 7.786], [1.956, 1.916, 9.161], [0.034, 1.887, 10.569], [-0.005, 3.842, 0.695], [1.959, 3.85, 2.084], [1.955, 5.797, 3.511], [0.012, 5.769, 4.946], [0.027, 3.835, 6.382], [1.934, 3.816, 7.79], [1.951, 5.764, 9.164], [-0.022, 5.796, 10.573], [3.818, 0.003, 0.673], [5.752, 0.025, 2.083], [5.753, 1.914, 3.515], [3.862, 1.908, 4.926], [3.843, -0.022, 6.376], [5.745, -0.026, 7.791], [5.728, 1.888, 9.188], [3.81, 1.914, 10.591], [3.845, 3.839, 0.648], [5.722, 3.815, 2.107], [5.728, 5.766, 3.539], [3.829, 5.774, 4.95], [3.814, 3.862, 6.346], [5.75, 3.87, 7.797], [5.732, 5.794, 9.192], [3.86, 5.77, 10.595]]}}, "superlattice_before_relaxing": {"cell_A": [[7.682, 0.0, 0.0], [0.0, 7.682, 0.0], [0.0, 0.0, 33.253]], "symbols": ["Si", "Si", "Si", "Si", "Si", "Si", "Si", "Si", "Si", "Si", "Si", "Si", "Si", "Si", "Si", "Si", "Si", "Si", "Si", "Si", "Si", "Si", "Si", "Si", "Si", "Si", "Si", "Si", "Si", "Ge", "Si", "Si", "Si", "Si", "Si", "Si", "Si", "Si", "Si", "Si", "Si", "Si", "Si", "Si", "Si", "Si", "Si", "Si", "Si", "Si", "Ge", "Ge", "Ge", "Si", "Si", "Ge", "Ge", "Ge", "Ge", "Ge", "Ge", "Si", "Ge", "Ge", "Si", "Ge", "Si", "Ge", "Ge", "Si", "Ge", "Si", "Si", "Ge", "Ge", "Si", "Ge", "Ge", "Si", "Si", "Si", "Si", "Ge", "Ge", "Ge", "Ge", "Ge", "Ge", "Si", "Ge", "Si", "Ge", "Si", "Ge", "Ge", "Si"], "positions_A": [[0.003, 0.0, 0.685], [1.92, 0.0, 2.04], [1.92, 1.917, 3.396], [0.004, 1.917, 4.756], [0.001, 0.0, 6.122], [1.92, 0.0, 7.482], [1.92, 1.92, 8.841], [0.004, 1.917, 10.207], [7.682, 3.841, 0.68], [1.92, 3.841, 2.04], [1.92, 5.765, 3.396], [0.004, 5.765, 4.756], [0.024, 3.841, 6.102], [1.92, 3.841, 7.481], [1.92, 5.762, 8.841], [0.004, 5.765, 10.207], [3.838, 0.0, 0.685], [5.762, 0.0, 2.041], [5.762, 1.921, 3.401], [3.837, 1.917, 4.756], [3.84, 0.0, 6.122], [5.762, 7.682, 7.483], [5.762, 1.897, 8.862], [3.837, 1.917, 10.207], [3.841, 3.841, 0.68], [5.762, 3.841, 2.04], [5.762, 5.761, 3.401], [3.837, 5.765, 4.756], [3.817, 3.841, 6.102], [5.762, 3.841, 7.482], [5.762, 5.785, 8.862], [3.837, 5.765, 10.207], [0.003, 0.0, 11.568], [1.92, 0.0, 12.923], [1.92, 1.917, 14.278], [0.004, 1.917, 15.639], [7.682, 3.841, 11.562], [1.92, 3.841, 12.922], [1.92, 5.765, 14.278], [0.004, 5.765, 15.639], [3.838, 0.0, 11.568], [5.762, 0.0, 12.923], [5.762, 1.921, 14.283], [3.837, 1.917, 15.639], [3.841, 3.841, 11.562], [5.762, 3.841, 12.923], [5.762, 5.761, 14.283], [3.837, 5.765, 15.639], [0.024, 7.681, 17.042], [1.932, 7.674, 18.385], [1.927, 1.886, 19.81], [7.659, 1.912, 21.246], [7.679, 0.004, 22.735], [1.936, 0.024, 24.11], [1.956, 1.916, 25.485], [0.034, 1.887, 26.893], [7.677, 3.842, 17.018], [1.959, 3.85, 18.407], [1.955, 5.797, 19.835], [0.012, 5.769, 21.269], [0.027, 3.835, 22.706], [1.934, 3.816, 24.114], [1.951, 5.764, 25.488], [7.66, 5.796, 26.897], [3.818, 0.003, 16.997], [5.752, 0.025, 18.406], [5.753, 1.914, 19.839], [3.862, 1.908, 21.25], [3.843, 7.66, 22.699], [5.745, 7.656, 24.114], [5.728, 1.888, 25.511], [3.81, 1.914, 26.915], [3.845, 3.839, 16.971], [5.722, 3.815, 18.431], [5.728, 5.766, 19.862], [3.829, 5.774, 21.273], [3.814, 3.862, 22.67], [5.75, 3.87, 24.121], [5.732, 5.794, 25.516], [3.86, 5.77, 26.918], [0.024, 7.681, 28.329], [1.932, 7.674, 29.671], [1.927, 1.886, 31.096], [7.659, 1.912, 32.532], [7.677, 3.842, 28.304], [1.959, 3.85, 29.694], [1.955, 5.797, 31.121], [0.012, 5.769, 32.555], [3.818, 0.003, 28.283], [5.752, 0.025, 29.693], [5.753, 1.914, 31.125], [3.862, 1.908, 32.536], [3.845, 3.839, 28.257], [5.722, 3.815, 29.717], [5.728, 5.766, 31.149], [3.829, 5.774, 32.56]]}, "superlattice_after_relaxing": {"cell_A": [[7.682, 0.0, 0.0], [0.0, 7.682, 0.0], [0.0, 0.0, 33.253]], "symbols": ["Si", "Si", "Si", "Si", "Si", "Si", "Si", "Si", "Si", "Si", "Si", "Si", "Si", "Si", "Si", "Si", "Si", "Si", "Si", "Si", "Si", "Si", "Si", "Si", "Si", "Si", "Si", "Si", "Si", "Ge", "Si", "Si", "Si", "Si", "Si", "Si", "Si", "Si", "Si", "Si", "Si", "Si", "Si", "Si", "Si", "Si", "Si", "Si", "Si", "Si", "Ge", "Ge", "Ge", "Si", "Si", "Ge", "Ge", "Ge", "Ge", "Ge", "Ge", "Si", "Ge", "Ge", "Si", "Ge", "Si", "Ge", "Ge", "Si", "Ge", "Si", "Si", "Ge", "Ge", "Si", "Ge", "Ge", "Si", "Si", "Si", "Si", "Ge", "Ge", "Ge", "Ge", "Ge", "Ge", "Si", "Ge", "Si", "Ge", "Si", "Ge", "Ge", "Si"], "positions_A": [[-0.006, 0.005, 0.7], [1.921, 0.002, 2.039], [1.922, 1.917, 3.398], [0.003, 1.918, 4.756], [0.001, 0.001, 6.123], [1.92, 0.0, 7.483], [1.92, 1.921, 8.841], [0.004, 1.917, 10.208], [7.683, 3.837, 0.694], [1.923, 3.839, 2.043], [1.919, 5.766, 3.395], [0.005, 5.765, 4.759], [0.025, 3.84, 6.103], [1.92, 3.841, 7.482], [1.92, 5.761, 8.841], [0.004, 5.764, 10.207], [3.846, -0.018, 0.697], [5.761, -0.003, 2.056], [5.759, 1.924, 3.404], [3.837, 1.917, 4.76], [3.84, -0.0, 6.124], [5.762, 7.682, 7.483], [5.762, 1.897, 8.862], [3.837, 1.918, 10.206], [3.839, 3.86, 0.682], [5.758, 3.845, 2.043], [5.762, 5.759, 3.41], [3.835, 5.765, 4.758], [3.816, 3.841, 6.103], [5.762, 3.841, 7.482], [5.762, 5.785, 8.862], [3.837, 5.764, 10.206], [0.006, -0.0, 11.566], [1.923, -0.001, 12.923], [1.922, 1.918, 14.275], [0.003, 1.893, 15.626], [7.681, 3.841, 11.563], [1.92, 3.842, 12.921], [1.923, 5.763, 14.281], [-0.003, 5.788, 15.624], [3.835, -0.0, 11.562], [5.759, 0.0, 12.911], [5.761, 1.911, 14.277], [3.839, 1.916, 15.635], [3.842, 3.841, 11.563], [5.762, 3.84, 12.926], [5.759, 5.771, 14.274], [3.845, 5.765, 15.642], [0.017, 7.679, 17.009], [1.923, 7.678, 18.369], [1.923, 1.882, 19.806], [7.658, 1.91, 21.245], [7.679, 0.004, 22.737], [1.938, 0.025, 24.11], [1.957, 1.916, 25.485], [0.036, 1.886, 26.894], [7.676, 3.843, 16.992], [1.952, 3.844, 18.403], [1.951, 5.8, 19.823], [0.014, 5.77, 21.27], [0.028, 3.834, 22.706], [1.935, 3.815, 24.114], [1.952, 5.764, 25.487], [7.661, 5.798, 26.899], [3.824, 0.003, 17.002], [5.759, 0.018, 18.403], [5.758, 1.913, 19.831], [3.863, 1.907, 21.242], [3.843, 7.66, 22.696], [5.744, 7.655, 24.115], [5.727, 1.887, 25.513], [3.809, 1.913, 26.916], [3.846, 3.837, 16.983], [5.73, 3.82, 18.429], [5.732, 5.767, 19.865], [3.827, 5.774, 21.267], [3.813, 3.862, 22.666], [5.749, 3.871, 24.121], [5.731, 5.796, 25.517], [3.86, 5.771, 26.919], [0.027, 7.682, 28.333], [1.934, 7.672, 29.68], [1.93, 1.892, 31.098], [7.66, 1.918, 32.535], [7.678, 3.842, 28.306], [1.962, 3.853, 29.694], [1.96, 5.793, 31.133], [0.002, 5.765, 32.559], [3.816, 0.003, 28.285], [5.75, 0.027, 29.693], [5.75, 1.915, 31.127], [3.861, 1.912, 32.554], [3.845, 3.839, 28.255], [5.719, 3.814, 29.716], [5.724, 5.767, 31.144], [3.84, 5.772, 32.579]]}, "run_times": ["r²SCAN+rVV10 relaxation of a strained layer in VASP, 2 runs (32 atoms): 702 to 1,162 s each on 16 vCPUs (AMD EPYC, Intel Xeon).", "r²SCAN and HSE06 levels of a strained layer in VASP, 2 runs (32 atoms): 730 to 2,318 s each on 16 vCPUs (AMD EPYC).", "r²SCAN levels of a strained layer, without and with spin–orbit coupling, in VASP, 2 runs (32 atoms): 376 to 654 s each on 16 vCPUs (AMD EPYC, Intel Xeon).", "r²SCAN relaxation of the superlattice in VASP (96 atoms): 545 s on 60 vCPUs (AMD EPYC)."]}